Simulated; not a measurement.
{"formula": "NaSbO3", "space_group": "Pnma", "property": "relaxed structure and formation energy", "method": {"name": "r²SCAN", "program": "dft", "known_error": "On oxides and halides in our tests, it missed measured formation enthalpies by 0.07 eV per atom and volumes by 1% on average. Its competing phases and elements may have used any of our builds. Put on one zero, their energies agreed within 0.13 meV per atom in nine of ten, but about one magnetic run in fifty ended in another state."}, "notes": ["A learned potential took the relaxation's first steps, and DFT finished it. No distortion of lower symmetry was looked for, except any that an order of spins or orbitals brings, so the crystal may be unstable against one.", "The values with spin–orbit coupling rest on a further run, with no atom moved. All the others leave it out.", "The hull is built from a list of measured and predicted phases of these elements, in the same method. Most of those were relaxed by a learned potential and then loosely by DFT, which in a few left the potential's cell as it was.", "A label such as O1 counts that element's sites, in the structure's order.", "The formation energy is relative to bcc Na, rhombohedral Sb and O₂ molecules.", "A real form can lie above another if it is made at high pressure or temperature. DFT can also misrank two forms, as r²SCAN puts rutile above anatase, and hcp Co above bcc.", "The gap in r²SCAN is typically 20 to 30% too narrow, by our tests."], "values": {"formation_energy_eV_per_atom": -1.739, "energy_above_hull_meV_per_atom": 49, "cohesive_energy_eV_per_atom": 4.17, "band_gap_eV": 2.12, "gap_is_direct": true, "least_direct_gap_eV": 2.12, "density_g_per_cm3": 5.67, "volume_Å3_per_atom": 11.3, "magnetic_order": "none", "formation_energy_with_spin_orbit_eV_per_atom": -1.731, "band_gap_with_spin_orbit_eV": 2.12, "least_direct_gap_with_spin_orbit_eV": 2.12, "dimensions_of_bonding": 3, "is_polar": false, "nearest_neighbours_Å": {"Sb–O": 1.98, "Na–O": 2.29}, "neighbours": {"Na": "8 O at 2.29 to 2.69 Å [2 more O at 3.12 to 3.14 Å]", "Sb": "6 O (4 at 1.98 and 2 at 1.99 Å) [SbO₆ octahedron]", "O1": "2 Sb at 1.98 Å (151° apart) and 2 Na at 2.29 and 2.44 Å", "O2": "2 Sb at 1.98 and 1.99 Å (151° apart) and 3 Na (1 at 2.31, 1 at 2.61 and 1 at 2.69 Å)"}, "shortest_distances_of_other_pairs_Å": {"Na–Sb": 3.16, "Na–Na": 3.77, "Sb–Sb": 3.84}, "lowest_mixture_of_other_formulas": [{"formula": "Na2Sb4O11", "space_group": "R-3c", "share_of_atoms": 0.68, "formation_energy_eV_per_atom": -1.643, "structure_is_from": "the Materials Project"}, {"formula": "Na3SbO4", "space_group": "P2/c", "share_of_atoms": 0.32, "formation_energy_eV_per_atom": -1.829, "structure_is_from": "the Materials Project"}], "energy_above_that_mixture_meV_per_atom": -37}, "measured": ["Measured at an unlisted temperature: a = 5.438 Å, b = 7.662 Å and c = 5.382 Å (Mizoguchi et al., Journal of the American Chemical Society 126, 3175, 2004; COD 4124538). The relaxed volume is 0.8% larger. In the measured cell, the relaxed fractional coordinates put every atom within 0.07 Å of its measured place.", "Measured on NaSbO3 (ilmenite, R-3): band gap 3.6 eV.", "Measured on NaSbO3 (brizziite, R-3): density 4.95 g/cm³ (calculated from X-ray cell).", "Measured on NaSbO3 (R-3): density 4.8 g/cm³ (powder, commercial grade, about 95% pure).", "Measured on NaSbO3 (brizziite, R-3): density 4.82 g/cm³ (specific gravity).", "Measured: volume 11.21 Å³/atom (diffraction)."], "structure": {"cell": {"a": 5.462, "b": 7.677, "c": 5.388}, "sites": [["Na", "4c", 0.04, 0.25, 0.4912], ["Sb", "4a", 0, 0, 0], ["O", "4c", 0.4765, 0.25, 0.5882], ["O", "8d", 0.2052, 0.5454, 0.7027]], "relaxed_in": "r²SCAN", "before_relaxation": {"source": "a measured one from the Crystallography Open Database", "space_group": "Pnma", "cell": {"a": 5.438, "b": 7.662, "c": 5.382}, "sites": [["Na", "4c", 0.032, 0.25, 0.489], ["Sb", "4a", 0, 0, 0], ["O", "4c", 0.477, 0.25, 0.578], ["O", "8d", 0.206, 0.54, 0.712]]}}, "notes_on_the_results": {"notes": ["Through its 8 O, Na shares faces with 2 Sb, edges with 4 Na and 4 Sb, and corners with 6 Na and 2 Sb. Through its 6 O, Sb shares faces with 2 Na, edges with 4 Na, and corners with 2 Na and 6 Sb (Sb–O–Sb 151°).", "The crystal lies 49 meV per atom above another structure of this formula, a measured one (COD 9005220) in space group R-3. That structure has a formation energy of −1.789 eV per atom and 13.0 Å³ per atom, and is listed with 10 atoms in its primitive cell. On its own mesh of k-points, that structure's gap is 3.6 eV in r²SCAN.", "The relaxed crystal is itself among the listed phases, one from the Materials Project, and the Materials Project or the COD lists a sample in its space group.", "No moments survive from a start with parallel spins.", "The band gap is direct, at Γ."]}, "run_times": {"relaxation_and_ground_state": ["r²SCAN single point, 3 runs (20 atoms): from 6 s (36 k-points) to 27 s (200 k-points) on 4 vCPUs, summing to 44 s.", "r²SCAN relaxation (20 atoms, 36 k-points, 5 steps): 11 s on 4 vCPUs (Intel Xeon 6975P-C).", "r²SCAN single point with band energies, 2 runs (20 atoms, 36 k-points): 10 s (bands at 4 k-points) and 23 s (bands at 72 k-points) on 4 vCPUs (Intel Xeon Platinum 8488C).", "r²SCAN+SOC single point with band energies (20 atoms, 36 k-points, bands at 12 k-points): 14 s on 16 vCPUs (AMD EPYC).", "Together these used 9.6 vCPU-minutes."]}}